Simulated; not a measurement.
{"material": "amorphous Hf₄₈Zr₃₁Al₂₁ oxynitride with 7% N", "nominal_atomic_percent": {"Al": 7.42, "Hf": 16.96, "N": 4.53, "O": 60.15, "Zr": 10.95}, "how_its_cells_were_made": "The learned potential PET-MAD-S 1.6 cooled 6 melts of about 100 atoms (starting temperature 4200 to 4400 K) at 91 to 98 K/ps, with its pressure corrected to DFT's, to 45% of their starting temperature, and then to 300 K in a few ps. VASP, in r²SCAN+rVV10 without spin, then relaxed each glass's atoms and volume at 0 K. Springs kept the hot anions from pairing. So fast a quench leaves more disorder than a real glass has, and the composition may really crystallise or unmix.", "cell": "Number 2 of 6. One cell's values scatter about the glass's.", "atoms_in_the_cell": {"Al": 8, "Hf": 17, "N": 4, "O": 62, "Zr": 11}, "structure": {"method": "A learned potential's quench, last relaxed in r²SCAN+rVV10 by our DFT code.", "cubic_cell_side_angstrom": 10.621, "positions_angstrom": {"Al": [[2.3, 1.19, 1.8], [5.99, 6.12, 1.31], [8.47, 4.81, 6.94], [5.61, 1.75, 6.24], [2.17, 8.55, 8.69], [6.03, 1.6, 9.9], [1.1, 2.6, 9.82], [8.89, 10.54, 5.83]], "Hf": [[7.81, 7.67, 5.82], [3.16, 6.14, 3.42], [5.41, 0.82, 2.6], [9.0, 0.82, 0.49], [2.16, 9.03, 1.49], [0.44, 5.94, 8.5], [9.87, 7.53, 0.46], [9.83, 9.79, 8.55], [10.61, 0.08, 3.41], [9.03, 5.98, 3.45], [0.92, 8.03, 5.04], [5.31, 8.92, 0.11], [3.97, 3.61, 1.3], [2.97, 2.15, 4.68], [3.01, 6.34, 0.14], [8.1, 2.13, 8.03], [7.42, 9.01, 2.78]], "N": [[4.94, 5.1, 2.42], [8.52, 9.12, 7.17], [5.05, 5.47, 7.85], [5.94, 2.41, 8.21]], "O": [[7.11, 7.05, 3.82], [7.7, 4.47, 2.97], [9.87, 0.87, 7.23], [8.24, 4.12, 8.66], [9.69, 7.19, 4.98], [1.27, 2.67, 5.83], [7.1, 1.68, 3.03], [3.37, 8.5, 7.38], [10.13, 4.12, 4.05], [9.99, 5.31, 1.62], [1.32, 10.09, 8.32], [4.96, 6.67, 10.52], [6.53, 10.26, 1.26], [3.56, 10.48, 1.69], [7.88, 6.44, 7.52], [10.35, 1.45, 9.73], [6.26, 3.22, 5.07], [9.36, 6.14, 9.79], [1.28, 1.69, 3.24], [9.03, 7.66, 2.24], [5.18, 2.14, 0.7], [0.39, 4.22, 9.75], [3.65, 4.38, 10.1], [8.02, 0.28, 9.1], [1.33, 6.77, 6.58], [9.42, 9.4, 10.53], [7.32, 0.86, 6.44], [2.52, 0.29, 5.53], [7.71, 2.31, 10.43], [9.81, 2.69, 1.41], [3.07, 7.91, 4.8], [3.17, 8.68, 10.23], [2.37, 6.6, 8.9], [0.06, 9.84, 5.38], [1.18, 7.39, 0.69], [5.44, 10.56, 9.57], [7.9, 5.4, 5.34], [1.09, 8.93, 3.19], [9.39, 1.21, 4.56], [3.68, 2.15, 2.7], [1.99, 2.6, 0.78], [0.96, 0.06, 1.34], [4.95, 0.12, 6.9], [9.02, 10.43, 2.27], [1.17, 6.21, 3.95], [0.27, 7.96, 8.86], [4.03, 2.7, 6.29], [2.39, 4.07, 3.98], [5.53, 9.54, 3.58], [4.36, 5.75, 5.03], [6.4, 8.2, 9.17], [8.12, 9.41, 4.62], [3.48, 7.51, 1.96], [5.9, 8.39, 6.26], [8.52, 3.13, 6.35], [4.8, 1.02, 4.6], [2.21, 2.25, 8.5], [2.31, 5.07, 1.64], [10.22, 4.98, 6.99], [7.1, 5.23, 0.26], [2.53, 4.72, 7.06], [6.5, 7.78, 1.39]], "Zr": [[3.58, 6.57, 6.83], [1.32, 1.02, 7.03], [0.67, 3.85, 2.34], [8.88, 4.18, 0.07], [6.1, 5.06, 4.29], [4.37, 9.6, 5.36], [8.21, 2.81, 4.27], [6.56, 6.12, 8.98], [6.52, 9.83, 7.83], [4.06, 3.62, 8.11], [1.06, 4.69, 5.57]]}}, "density": {"method": "The volume that VASP's r²SCAN+rVV10 gave after the learned potential's quench.", "known_error": "It was 4% from the measured density (root mean square) in 45 oxide glasses and dense films.", "g_per_cm3": 7.35}, "thermal_conductivity": {"method": "Calculated by the harmonic theory of Allen and Feldman, in r²SCAN+rVV10 without spin, by our plane-wave PAW DFT code. That relaxed the cell's atoms again at its volume, to 0.003 eV/Å, and found its force constants by perturbation theory, at 500 eV and Γ. They were interpolated to 4×4×4 wavevectors, with the long-ranged forces of the Born charges. A mode's diffusivity sums its couplings to the others by the heat flux, and we gave that sum's delta function a Gaussian's standard deviation of 1.2 meV, which is four spacings of the lower half of the modes. The modes have Bose–Einstein statistics, and the structure is frozen at every temperature. Anharmonicity, the long free paths of sound waves, any electrons' heat and a film's interfaces are left out.", "known_error": "It usually reads low, and it failed its check on films. For about 55 bulk oxide glasses at room temperature, it gave a median 0.8 of the measured value, and 0.65 to 1.1 for eight in ten. About a quarter of those were measured as diffusivities, which we multiplied by our own heat capacities. For 19 oxide and nitride films the median was 0.8 too, but that range was 0.5 to 1.6, and it predicted the changes between one laboratory's films no better than assuming none. In–Zn and In–Ga–Zn oxides read 0.45 to 0.75, and no oxide of Hf or Zr could be checked. Other temperatures are nearly unchecked, and the cold values can be much lower still, as Si₃N₄'s was at 100 K.", "at_300_k_w_per_m_k": 0.903, "along_x_y_and_z_at_300_k_w_per_m_k": [0.816, 0.946, 0.947], "by_temperature_w_per_m_k": {"100 K": 0.406, "150 K": 0.584, "200 K": 0.724, "250 K": 0.828, "300 K": 0.903, "400 K": 0.998, "500 K": 1.05, "600 K": 1.08}}, "dielectric_response": {"method": "Perturbation theory in r²SCAN+rVV10 by our DFT code, on a shifted 2×2×2 mesh, with the ions' part from the harmonic modes at Γ. One soft mode can dominate that part in a cell.", "known_error": "These weren't themselves checked against measurements. In 356 oxide cells both constants were a median 2% above those of a method in VASP, whose static constant erred by about 25% against measured oxides. That one was 1.6 to 1.8 times too high for five of nine films with much La or Zr, and only 0.4 to 0.6 of the four highest measured constants, those of Nb₂O₅, SrTa₂O₆, LaLuO₃ and a bismuth borate.", "electronic_dielectric_constant": 4.5, "static_dielectric_constant": 18.4, "mean_born_charges_e": {"Al": 3.01, "Hf": 4.9, "N": -2.98, "O": -2.44, "Zr": 5.08}}, "run_times": ["r²SCAN+rVV10 relaxation, perturbation theory with a field and Allen–Feldman sums in our DFT code (102 atoms): 704 s on 16 vCPUs (AMD EPYC)."]}